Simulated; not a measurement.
{"formula": "Sr3LaBi4Cu2O12", "space_group": "P1", "property": "magnetic ground state among collinear orders", "method": {"name": "r²SCAN+rVV10", "program": "dft", "known_error": "On oxides and halides that come out as metals without a U in our tests, it told rightly whether a magnet has a net moment or is an antiferromagnet in 25 of 44, and gave moments to 32 of 38 that have no magnetic order. Its competing phases and elements may have used any of our builds. Put on one zero, their energies agreed within 0.13 meV per atom in nine of ten, but about one magnetic run in fifty ended in another state."}, "notes": ["The moments are spins alone, and a site's is that within a sphere whose radius is about 0.4 of its atom's shortest bond.", "A label such as Cu1 counts that element's sites, in the structure's order.", "The values with spin–orbit coupling rest on a further run, with no atom moved and the spins started along c. All the others leave it out.", "The polarisation is averaged over about 0.1 eV.", "r²SCAN binds monovalent Cu in oxides too weakly against divalent Cu and the metal, by about 0.1 eV for each Cu atom in our test against measurement. So it makes Cu₂O unstable against CuO and Cu, though the real one is stable.", "Without a U, r²SCAN+rVV10 can turn an insulating oxide or halide with moments into a metal.", "r²SCAN+rVV10 can give a metal moments that are too large, or that the real one lacks, and can choose the wrong order."], "caution": "Some of these results are doubtful; see the notes after them.", "structure": {"cell": {"a": 5.297, "b": 5.348, "c": 12.328, "alpha": 91.56, "beta": 99.85, "gamma": 89.87}, "sites": [["Sr", "1a", 0, 0, 0], ["Sr", "1a", 0.1143, 0.0216, 0.2916], ["Sr", "1a", 0.4977, 0.4998, 0.9945], ["La", "1a", 0.6107, 0.5144, 0.2822], ["Bi", "1a", 0.2393, 0.5515, 0.523], ["Bi", "1a", 0.3751, 0.0185, 0.7705], ["Bi", "1a", 0.7379, 0.0191, 0.5254], ["Bi", "1a", 0.8766, 0.5184, 0.7702], ["Cu", "1a", 0.0559, 0.5096, 0.1425], ["Cu", "1a", 0.5559, 0.0089, 0.1425], ["O", "1a", 0.1365, 0.5013, 0.355], ["O", "1a", 0.1319, 0.9401, 0.5093], ["O", "1a", 0.3132, 0.2645, 0.1486], ["O", "1a", 0.3127, 0.7572, 0.1525], ["O", "1a", 0.4724, 0.4276, 0.7815], ["O", "1a", 0.4781, 0.9913, 0.9391], ["O", "1a", 0.6359, 0.0615, 0.3576], ["O", "1a", 0.638, 0.6263, 0.5026], ["O", "1a", 0.8053, 0.2626, 0.1481], ["O", "1a", 0.8055, 0.7557, 0.1521], ["O", "1a", 0.9674, 0.9274, 0.7808], ["O", "1a", 0.9811, 0.4927, 0.9385]], "relaxed_in": "r²SCAN+rVV10", "starting_structure": "a calculated one from the Alexandria database"}, "values": {"magnetic_order": "ferrimagnetic", "kind_of_order_is_decided_in_this_method": false, "net_moment_μB_per_formula_unit": 0.0, "site_moments_μB": {"Cu1": 0.49, "Cu2": -0.49}, "spin_polarisation_at_fermi_level_percent": 1, "with_spin_orbit": {"sizes_of_spin_moments_μB": {"Cu": 0.48}}, "without_it_on_the_same_k_points": {"sizes_of_spin_moments_μB": {"Cu": 0.49}}, "list_of_orders": [{"order": "spins opposed in all of the Cu1–Cu2 pairs at 3.76 Å, none of the Cu1–Cu1 pairs at 5.29 Å and all at 12.36 Å", "energy_meV_per_magnetic_atom": -69}, {"order": "the ground state's order (spins opposed in all of the Cu1–Cu2 pairs at 3.76 Å, none of the Cu1–Cu1 pairs at 5.29 Å and none at 12.36 Å)", "energy_meV_per_magnetic_atom": -69}, {"order": "spins opposed in half of the Cu1–Cu2 pairs at 3.76 Å, none of the Cu1–Cu1 pairs at 5.29 Å and none at 12.36 Å (0.3 μB on Cu)", "energy_meV_per_magnetic_atom": -12.0}, {"order": "no moments", "energy_meV_per_magnetic_atom": 0}]}, "ground_state": {"method": "r²SCAN+rVV10", "program": "dft", "energy_above_hull_meV_per_atom": 61}, "notes_on_the_results": {"notes": ["Another order lies about as low in the rougher runs, and the net moment is small, so the kind of order isn't decided.", "By their coarse meshes of k-points, the list's energies can be several meV off.", "Its opposed Cu moments are equal, as in an antiferromagnet, and it counts as ferrimagnetic only because no symmetry relates their sites. Spins are opposed in all of the Cu1–Cu2 pairs at 3.76 Å and in none of the Cu1–Cu1 pairs at 5.30 Å. The pairs that O bridges at over 140° are Cu–O–Cu at 3.76 Å (173 to 176°), all opposed.", "This is the lowest state found from 17 collinear starts. The list's distances and energies, per Cu, are from rougher runs with fewer k-points, on the structure relaxed from parallel spins. With the two compared states relaxed and with the full k-points, this state lies 63 meV per Cu below the state without moments. The list leaves out further states, from −5.0 up."]}}